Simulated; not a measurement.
{"formula": "Cu2As2O7", "space_group": "C2/m", "property": "dielectric response", "method": {"name": "r²SCAN finite displacements for the vibrations and the Born charges, by forces and Berry phases, and HSE06 perturbation theory for the electronic permittivity, at 0 K, in its magnetic order", "program": "dft", "known_error": "In our tests of this method on magnetic insulators in which HSE06 gave a value, most of them with a U, the electronic permittivity was typically 5% from the measured one (12 crystals, whose mean errors reached 10%), and the static one typically 7% (15, many measured at room temperature, whose mean errors reached 21%)."}, "notes": ["Perturbation theory here doesn't take r²SCAN with spin, so the electronic permittivity is HSE06's, on the same structure.", "The indices and the reflectance, at normal incidence, hold well below the gap and above the vibrations, and the polarisability is by Clausius and Mossotti's relation. A single permittivity is a mean over directions, and the single index and the reflectance follow from the mean electronic permittivity. The principal indices are listed lowest first, and the birefringence is their spread.", "Tensors have x along a and y in the plane of a and b, and a Born tensor is that of the atom at its site's listed position, with a row for each direction of the field. An element's sites are numbered in the structure's order.", "The listed frequencies are harmonic, at Γ and transverse, with each degenerate set given once, and a negative one is imaginary. Stability away from Γ wasn't calculated.", "The remaining notes are on the crystal's structure and ground state.", "A real form can lie above another if it is made at high pressure or temperature. DFT can also misrank two forms, as r²SCAN puts rutile above anatase, and hcp Co above bcc.", "r²SCAN can choose the wrong magnetic order, or give one to a crystal that really has none."], "caution": "Some of these results are doubtful; see the notes after them.", "values": {"static_permittivity": null, "electronic_permittivity": 3.43, "ionic_permittivity": null, "refractive_index": 1.85, "principal_refractive_indices": [1.757, 1.887, 1.904], "birefringence": 0.147, "reflectance_below_the_gap": 0.089, "electronic_polarisability_Å3_per_formula_unit": 14.5, "static_permittivity_tensor": null, "electronic_permittivity_tensor": [[3.18, 0, 0.19], [0, 3.63, 0], [0.19, 0, 3.47]], "born_charges_e": [{"site": "Cu", "mean": 2.2, "tensor": [[1.8, 0, 0.28], [0, 2.71, 0], [0.39, 0, 2.09]]}, {"site": "As", "mean": 4.1, "tensor": [[4.09, 0, 0.25], [0, 3.94, 0], [-0.18, 0, 4.28]]}, {"site": "O1", "mean": -2.13, "tensor": [[-4.04, 0, 0.83], [0, -1.03, 0], [0.85, 0, -1.33]]}, {"site": "O2", "mean": -1.88, "tensor": [[-1.35, 0, -0.72], [0, -1.76, 0], [-0.6, 0, -2.52]]}, {"site": "O3", "mean": -1.68, "tensor": [[-1.26, 0.13, -0.11], [0.1, -2.19, 0.73], [-0.02, 0.75, -1.59]]}], "infrared_active_frequencies_cm-1": [-77, -56, 109, 168, 249, 271, 289, 308, 405, 420, 507, 764, 838, 868, 957], "permittivity_that_each_adds": null, "other_optical_frequencies_cm-1": [63, 138, 150, 177, 262, 272, 275, 342, 371, 409, 478, 479, 829, 873, 879], "highest_polar_longitudinal_frequency_cm-1": 1029}, "structure": {"cell": {"a": 7.231, "b": 8.247, "c": 4.89, "beta": 111.35}, "sites": [["Cu", "4g", 0, 0.3136, 0], ["As", "4i", 0.2061, 0, 0.4049], ["O", "2c", 0, 0, 0.5], ["O", "4i", 0.3982, 0, 0.7334], ["O", "8j", 0.2072, 0.1676, 0.2158]], "relaxed_in": "r²SCAN", "starting_structure": "a measured one from the Crystallography Open Database"}, "ground_state": {"method": "r²SCAN", "program": "dft", "energy_above_hull_meV_per_atom": 12, "magnetic_order": "antiferromagnetic"}, "notes_on_the_results": {"notes": ["The static permittivity is too unsure to count as a result. A vibration at Γ is imaginary, at 77i cm⁻¹, so in r²SCAN the crystal would distort, unless zero-point motion or heat holds it. The ions' response holds only at a minimum. Moving the atoms along the vibration at 77i cm⁻¹ would lower the space group to C2. From the electrons and the real vibrations alone, the static permittivity would be 7.30 along b, and from 6.63 to 8.47 in the plane of a and c, with a mean of 7.47. That leaves out a polar vibration that came out imaginary or at zero, so a real crystal's value may be far higher for a field along that vibration's dipole.", "The lowest optical vibration's kinetic energy is 93% O, and the highest one's 97% O.", "By site, the lowest vibration's kinetic energy is 69% O1 and 23% O3.", "Where the gap without exact exchange is narrow or closed, as it is here, HSE06's electronic permittivity can be far off.", "The structure's symmetry forbids piezoelectricity.", "For comparison, the crystal was relaxed again and calculated wholly in PBEsol, with a U of 7 eV on Cu. Its volume there is 0.3% smaller. Its gap on the k-mesh is then 2.03 eV. That gives a mean electronic permittivity of 4.29 and no firm static one, with the lowest vibration at 90i cm⁻¹. That relaxation, and any run in PBEsol with phonons or Berry phases, count in this record's times, but not in its values.", "The remaining notes are on the crystal's structure and ground state.", "Another structure of this formula, a measured one (COD 4505377) in space group C2/c, lies 10 meV per atom below the crystal.", "Without a U, the gap in r²SCAN of a compound with moments on an open d shell can be several times too narrow."]}, "run_times": {"this_property": ["r²SCAN finite-difference Γ-point phonons with their ground state (22 atoms, 60 k-points, spin-polarised): 4.2 min on 16 vCPUs (AMD EPYC).", "r²SCAN single point with Berry-phase polarisation, 20 runs (22 atoms, 96 k-points, spin-polarised): 13 to 48 s each on 16 vCPUs (AMD EPYC), summing to 11 min.", "HSE06 single point (22 atoms, 20 k-points, spin-polarised): 43 s on 16 vCPUs (AMD EPYC).", "HSE06 DFPT permittivity and Born charges with their ground state (22 atoms, 20 k-points, further k-points of its own for the field's response, spin-polarised): 3.2 min on 32 vCPUs (AMD EPYC).", "PBEsol+U single point, 4 runs (22 atoms, spin-polarised): from 9 s (20 k-points, light settings) to 20 s (40 k-points) on 4 vCPUs (AMD EPYC), summing to 59 s.", "PBEsol+U single point (22 atoms, 144 k-points, spin-polarised): 16 s on 16 vCPUs (AMD EPYC).", "PBEsol+U search for the lowest filling of the orbitals, 2 runs (22 atoms, 12 k-points, spin-polarised, light settings): 7 to 14 s each on 4 vCPUs (AMD EPYC).", "PBEsol+U relaxation (22 atoms, 40 k-points, spin-polarised, 7 steps): 14 s on 16 vCPUs (AMD EPYC).", "PBEsol+U single point with band energies, 3 runs (22 atoms, 144 k-points, spin-polarised): from 15 s (bands at 20 k-points) to 26 s (bands at 86 k-points) on 16 vCPUs (AMD EPYC), summing to 63 s.", "PBEsol+U DFPT Γ-point phonons, permittivity and Born charges with their ground state (22 atoms, 60 k-points, further k-points of its own for the field's response, spin-polarised): 2.1 min on 16 vCPUs (AMD EPYC).", "Together these used 7.1 vCPU-hours."]}}